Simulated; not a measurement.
{"formula": "La3Cu2AmO8", "space_group": "P4mm", "property": "magnetic ground state among collinear orders", "method": {"name": "r²SCAN", "program": "dft", "known_error": "On compounds of Ce, Yb and the actinides in our tests, it told rightly whether a magnet has a net moment or is an antiferromagnet in 29 of 41, and gave moments to 30 of 43 that have no magnetic order."}, "notes": ["The moments are spins alone, and a site's is that within a sphere whose radius is about 0.4 of its atom's shortest bond.", "A label such as Cu1 counts that element's sites, in the structure's order.", "The values with spin–orbit coupling rest on a further run, with no atom moved and the spins started along c. All the others leave it out.", "The polarisation is averaged over about 0.1 eV.", "Rough estimates, from structures that learned potentials relaxed, put some other structures of this formula higher, and DFT didn't calculate them.", "Nearly all the compounds of Am from which the hull is built are copies of like elements' compounds, so a missing competing phase is likelier than usual.", "r²SCAN binds monovalent Cu in oxides too weakly against divalent Cu and the metal, by about 0.1 eV for each Cu atom in our test against measurement. So it makes Cu₂O unstable against CuO and Cu, though the real one is stable.", "A partly filled 5f shell has several states in r²SCAN, and a calculation can end in one that is up to 0.1 eV per atom above the lowest, with another gap and another ranking of the magnetic orders. In our tests against measurement, r²SCAN bound trivalent americium too weakly, by about 0.8 eV for each Am atom, and tetravalent by 0.4. So it can make americium divalent where it really isn't.", "The moments on americium are the spins alone, without the orbital moment. In trivalent americium, the usual kind, the orbital moment cancels the spin, so americium may really have no moment.", "This is the lowest state found from 16 collinear starts. The list's distances and energies, per Am, are from rougher runs with fewer k-points, on the structure relaxed from parallel spins.", "Without a U, r²SCAN can turn an insulating oxide or halide with moments into a metal.", "r²SCAN can give a metal moments that are too large, or that the real one lacks, and can choose the wrong order."], "caution": "Some of these results are doubtful; see the notes after them.", "values": {"magnetic_order": "ferromagnetic", "kind_of_order_is_decided_in_this_method": false, "net_moment_μB_per_formula_unit": 5.43, "magnetisation_T": 0.32, "site_moments_μB": {"Cu1": -0.08, "Am": 5.15, "O3": -0.06, "O4": -0.05}, "spin_polarisation_at_fermi_level_percent": 72, "with_spin_orbit": {"sizes_of_spin_moments_μB": {"Am": 4.91}, "net_spin_moment_μB_per_formula_unit": 5.2}, "without_it_on_the_same_k_points": {"sizes_of_spin_moments_μB": {"Am": 5.16}, "net_spin_moment_μB_per_formula_unit": 5.55}, "list_of_orders": [{"order": "parallel spins", "energy_meV_per_magnetic_atom": 0}, {"order": "spins opposed in none of the Am–Am pairs at 3.97 Å and all at 12.38 Å", "energy_meV_per_magnetic_atom": 0.0}, {"order": "spins opposed in half of the Am–Am pairs at 3.97 Å and none at 12.38 Å", "energy_meV_per_magnetic_atom": 1.6}, {"order": "spins opposed in all of the Am–Am pairs at 3.97 Å and none at 12.38 Å", "energy_meV_per_magnetic_atom": 12.0}]}, "structure": {"cell": {"a": 3.972, "c": 12.38}, "sites": [["La", "1a", 0, 0, 0], ["La", "1a", 0, 0, 0.2959], ["La", "1b", 0.5, 0.5, 0.5037], ["Cu", "1a", 0, 0, 0.6603], ["Cu", "1b", 0.5, 0.5, 0.146], ["Am", "1b", 0.5, 0.5, 0.7931], ["O", "2c", 0.5, 0, 0.1452], ["O", "2c", 0.5, 0, 0.4013], ["O", "2c", 0.5, 0, 0.6606], ["O", "2c", 0.5, 0, 0.8912]], "relaxed_in": "r²SCAN", "starting_structure": "a guess, made by putting other elements into another crystal's structure, with its cell estimated from like compounds, by learned potentials and a fit to DFT's volumes"}, "ground_state": {"method": "r²SCAN", "program": "dft", "energy_above_hull_meV_per_atom": 12}, "notes_on_the_results": {"notes": ["By their coarse meshes of k-points, the list's energies can be several meV off.", "The magnetic order is undecided, since the lowest states are too close to rank with confidence. One of them has opposed spins and no net moment, and the values are for another.", "r²SCAN puts the filled 5f levels of americium too high and the empty ones too low, which can close a gap, and then makes its magnetic order and spin polarisation unreliable.", "Spin–orbit coupling takes the ground state's density of states at the Fermi level from 0.30 to 0.22 per eV per atom."]}}